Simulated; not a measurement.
{"formula": "AgZnCo2F8", "space_group": "Cmmm", "property": "electric field gradients and quadrupole couplings", "method": {"name": "r²SCAN+U (U = 2.3 eV on Co)", "program": "dft", "known_error": "In our tests on 74 crystals, none a known magnet or with a U, 83 quadrupole couplings lay typically 10% from the measured ones, but small ones can be far off, and in four salts with nearly degenerate d orbitals Fe's Mössbauer splittings were mostly 1.6 to 3 times too large."}, "notes": ["The gradients are for atoms at rest. Vzz is the tensor's principal value of largest size. A coupling is the size of eQVzz/h, for the isotope's tabulated quadrupole moment Q (Stone, IAEA, INDC(NDS)-0833, 2021). A site's number counts its element's sites in the structure's order.", "The remaining notes are on the crystal's structure and ground state.", "r²SCAN+U can choose the wrong magnetic order, or give one to a crystal that really has none."], "caution": "Some of these results are doubtful; see the notes after them.", "values": {"sites": {"Ag": {"Vzz_1e21_V_per_m2": 22.4, "asymmetry": 0.24}, "Zn": {"Vzz_1e21_V_per_m2": -0.71, "asymmetry": 0.65, "isotope": "67Zn", "quadrupole_coupling_size_MHz": 2.09, "highest_NQR_line_MHz": 0.585}, "Co": {"Vzz_1e21_V_per_m2": -9.12, "asymmetry": 0.4, "Vzz_axis": "along c", "isotope": "59Co", "quadrupole_coupling_size_MHz": 92.6, "highest_NQR_line_MHz": 19.5}, "F1": {"Vzz_1e21_V_per_m2": -9.85, "asymmetry": 0.92}, "F2": {"Vzz_1e21_V_per_m2": -8.61, "asymmetry": 0.33}, "F3": {"Vzz_1e21_V_per_m2": -7.31, "asymmetry": 0.83}}}, "structure": {"cell": {"a": 6.71, "b": 6.651, "c": 6.611}, "sites": [["Ag", "2a", 0, 0, 0], ["Zn", "2d", 0, 0, 0.5], ["Co", "4l", 0, 0.5, 0.2594], ["F", "4i", 0, 0.3155, 0], ["F", "4j", 0, 0.3037, 0.5], ["F", "8o", 0.206, 0, 0.2743]], "relaxed_in": "r²SCAN+U (U = 2.3 eV on Co)", "starting_structure": "a calculated one from the Alexandria database"}, "ground_state": {"method": "r²SCAN+U", "program": "dft", "energy_above_hull_meV_per_atom": 30, "magnetic_order": "antiferromagnetic"}, "notes_on_the_results": {"notes": ["By Löwdin's projections, Co's d orbitals hold 7.14 electrons, and dxy + dx²−y² − (dxz + dyz)/2 − dz² is −0.33, with z along the axis of Vzz. These counts move charge from anions to cations, so they compare only between sites with like neighbours, and to about 0.03 electron. A positive imbalance makes Vzz more positive, but uneven p orbitals, which aren't counted, often outweigh it.", "The gradients are those of the magnetic state, whose order, uneven filling of the orbitals or slight distortion can give a site a gradient or an asymmetry that the structure's symmetry forbids. Where it makes a site's atoms differ, the largest is given. Vzz runs from −9.85 to −9.53 at F1. An NQR line leaves out the hyperfine field of that order, which would split it.", "Where the asymmetry is near 1, Vzz's sign and axis say little.", "The remaining notes are on the crystal's structure and ground state.", "In its magnetic order, a distortion shifts atoms by up to 0.01 Å, which is averaged out in the structure that is given.", "The electrons with a U may settle in several states, and this is the lowest that a search found in this cell.", "The crystal has moments on Ag, which has no U, and in our tests on such compounds the gap in r²SCAN+U was typically a third of HSE06's."]}, "run_times": {"this_property": ["r²SCAN+U single point with electric field gradients (24 atoms, 120 k-points, spin-polarised): 37 s on 16 vCPUs (AMD EPYC).", "r²SCAN+U single point (24 atoms, 120 k-points, spin-polarised): 53 s on 16 vCPUs (AMD EPYC).", "Together these used 24 vCPU-minutes."]}}